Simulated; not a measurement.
{"formula": "Y6BiAs2Te3", "space_group": "C2/m", "property": "electric field gradients and quadrupole couplings", "method": {"name": "r²SCAN+rVV10", "program": "dft", "known_error": "In our tests on 74 crystals, 83 quadrupole couplings of various elements lay typically 10% from the measured ones, and within 25% four times in five, though small ones can be far off."}, "notes": ["The gradients are for atoms at rest. Vzz is the tensor's principal value of largest size. A coupling is the size of eQVzz/h, for the isotope's tabulated quadrupole moment Q (Stone, IAEA, INDC(NDS)-0833, 2021, and for Bi arXiv:2503.19488). A site's number counts its element's sites in the structure's order. The gradients are calculated with harder PAW data than usual, which can change the gradients at elements other than Bi by about a tenth.", "Spin–orbit coupling is left out, which can move the gradients at and beside Bi and Te. In our tests it moved some heavy elements' by next to nothing, and Bi's in Bi₂Se₃ by over half."], "caution": "Some of these results are doubtful; see the notes after them.", "structure": {"cell": {"a": 18.765, "b": 4.249, "c": 8.638, "beta": 103.93}, "sites": [["Y", "4i", 0.1703, 0, 0.1149], ["Y", "4i", 0.1754, 0, 0.5677], ["Y", "4i", 0.4872, 0, 0.7435], ["Bi", "2a", 0, 0, 0], ["As", "4i", 0.3316, 0, 0.6628], ["Te", "2c", 0, 0, 0.5], ["Te", "4i", 0.3379, 0, 0.1658]], "relaxed_in": "r²SCAN+rVV10", "starting_structure": "a calculated one from the Alexandria database"}, "values": {"sites": {"Y1": {"Vzz_1e21_V_per_m2": -0.36, "asymmetry": 0.84}, "Y2": {"Vzz_1e21_V_per_m2": 0.59, "asymmetry": 0.85}, "Y3": {"Vzz_1e21_V_per_m2": 0.53, "asymmetry": 0.92}, "Bi": {"Vzz_1e21_V_per_m2": 6.27, "asymmetry": 0.63, "Vzz_axis": "at 79° to its shortest bond (to Y)", "isotope": "209Bi", "quadrupole_coupling_size_MHz": 64.0, "highest_NQR_line_MHz": 10.3}, "As": {"Vzz_1e21_V_per_m2": -1.31, "asymmetry": 0.5, "isotope": "75As", "quadrupole_coupling_size_MHz": 9.85, "highest_NQR_line_MHz": 5.13}, "Te1": {"Vzz_1e21_V_per_m2": 4.63, "asymmetry": 0.4}, "Te2": {"Vzz_1e21_V_per_m2": 2.72, "asymmetry": 0.42}}}, "ground_state": {"method": "r²SCAN+rVV10", "program": "dft", "energy_above_hull_meV_per_atom": 20, "magnetic_order": "none"}, "notes_on_the_results": {"notes": ["By Löwdin's projections, Bi's p orbital along the axis of Vzz holds 1.33 electrons, and the two across it 1.32 each on average. These counts move charge from anions to cations, so they compare only between sites with like neighbours, and to about 0.03 electron. In our tests an imbalance of under 0.2 electron followed the gradient poorly.", "At Y1, Y2, Y3, As, Te1 and Te2, a coarser mesh of k-points may change the gradient by up to a quarter, or by 0.04 × 10²¹ V/m² where it is small.", "Where the asymmetry is near 1, Vzz's sign and axis say little."]}, "run_times": {"this_property": ["r²SCAN+rVV10 single point with electric field gradients, 2 runs (12 atoms, 800 eV cutoff): 43 s (288 k-points) and 71 s (600 k-points) on 16 vCPUs (AMD EPYC).", "r²SCAN+rVV10 single point (12 atoms, 288 k-points): 27 s on 16 vCPUs (AMD EPYC).", "Together these used 38 vCPU-minutes."]}}